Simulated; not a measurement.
{"formula": "Sr2Mg(BO3)2", "space_group": "R-3m", "property": "Seebeck coefficient against doping and temperature", "of": {"carriers": "electrons"}, "method": {"name": "Boltzmann equation at a constant relaxation time, on HSE06's bands with spin–orbit coupling, as our own script fitted them to its levels and r²SCAN's", "program": "The DFT code and BoltzTraP2 26.3.1", "known_error": "In our only tests with gaps over 1 eV in r²SCAN, on three oxides and TiCoSb, whose gaps reach 2.2 eV, it fell short of all 14 measured coefficients, typically by a third."}, "notes": ["BoltzTraP2 interpolated the bands from 98 k-points that symmetry leaves distinct, and misses further points near the edges by about 1 meV.", "Each mass is that of one parabolic band with as many electrons and the same conductivity or Seebeck coefficient.", "The values without an axis are for grains of all orientations side by side.", "While one sign of carrier conducts, the coefficient depends on how the relaxation time changes with energy, and not on its length. The second set of values has scattering in proportion to the density of states, which in doped crystals missed measurements by more, nearly always falling short, and sometimes had the wrong sign.", "The highest power factor is sought among the dopings of 10¹⁷ to 10²¹ per cm³ that give the coefficient the carriers' own sign, and leave the Fermi level within 0.5 eV of the gap.", "Doping only moves the Fermi level in the static crystal's bands, which is crude at 10²¹ per cm³. Phonon drag and polarons are left out, and whether the crystal can be so doped or so heated isn't calculated.", "The remaining notes are on the crystal's structure and ground state.", "The gap in r²SCAN is typically 20 to 30% too narrow, by our tests."], "caution": "Some of these results are doubtful; see the notes after them.", "structure": {"cell": {"a": 5.189, "c": 15.957}, "sites": [["Sr", "6c", 0, 0, 0.2207], ["Mg", "3a", 0, 0, 0], ["B", "6c", 0, 0, 0.4145], ["O", "18h", 0.1534, 0.8466, 0.5858]], "relaxed_in": "r²SCAN", "starting_structure": "a calculated one from the Open Quantum Materials Database"}, "values": {"net_doping_per_cm3": [1e+18, 1e+19, 1e+20, 1e+21], "seebeck_coefficient_microvolt_per_K": {"300 K": [-408, -217, -71, null], "600 K": [-499, -304, -129, null], "900 K": [-554, -357, -173, null]}, "seebeck_coefficient_with_scattering_by_density_of_states_microvolt_per_K": {"300 K": [-357, -172, -44, null], "600 K": [-448, -253, -88, null], "900 K": [-499, -303, -123, null]}, "seebeck_coefficient_by_axis_microvolt_per_K": {"a": {"300 K": [-407, -216, -69, null], "600 K": [-496, -301, -126, null], "900 K": [-549, -352, -168, null]}, "c": {"300 K": [-409, -218, -73, null], "600 K": [-502, -306, -133, null], "900 K": [-559, -362, -178, null]}}, "conductivity_over_relaxation_time_1e18_per_ohm_m_s": {"300 K": [0.056, 0.56, 5.3, null], "600 K": [0.054, 0.54, 5.2, null], "900 K": [0.052, 0.52, 5.0, null]}, "conductivity_over_relaxation_time_by_axis_1e18_per_ohm_m_s": {"a": {"300 K": [0.043, 0.42, 3.9, null], "600 K": [0.04, 0.4, 3.8, null], "900 K": [0.038, 0.38, 3.6, null]}, "c": {"300 K": [0.084, 0.84, 8.1, null], "600 K": [0.082, 0.82, 8.0, null], "900 K": [0.08, 0.79, 7.8, null]}}, "fermi_level_above_the_conduction_band_bottom_eV": {"300 K": [-0.06, 0.01, 0.14, null], "600 K": [-0.17, -0.04, 0.13, null], "900 K": [-0.31, -0.12, 0.1, null]}, "conductivity_mass_in_electron_masses": {"300 K": [0.5, 0.5, 0.53, null], "600 K": [0.52, 0.52, 0.54, null], "900 K": [0.54, 0.55, 0.57, null]}, "seebeck_mass_in_electron_masses": {"300 K": [0.51, 0.52, 0.53, null], "600 K": [0.52, 0.52, 0.53, null], "900 K": [0.53, 0.53, 0.54, null]}, "highest_power_factor_over_relaxation_time_1e10_W_per_m_K2_s": {"300 K": 3.1, "600 K": 8.6, "900 K": 16}, "doping_at_that_power_factor_per_cm3": {"300 K": 3e+19, "600 K": 1e+20, "900 K": 2e+20}, "seebeck_coefficient_at_that_power_factor_microvolt_per_K": {"300 K": -131, "600 K": -132, "900 K": -134}, "gap_of_these_bands_eV": 6.19}, "ground_state": {"method": "r²SCAN", "program": "dft", "energy_above_hull_meV_per_atom": 14, "magnetic_order": "none"}, "notes_on_the_results": {"notes": ["The bands are r²SCAN's, corrected by a fit to HSE06's own levels at 48 k-points. Near the edges the fit misses a point that is left out of it by about 2 meV, on average.", "The bands have a gap of 6.19 eV, against a gap of 5.19 eV in r²SCAN with spin–orbit coupling.", "Within 0.3 eV of their bottom, the conduction bands have minima at Γ (one valley).", "A null Seebeck coefficient at one doping is where the Fermi level would lie over 0.5 eV beyond the gap, which wasn't calculated.", "The remaining notes are on the crystal's structure and ground state.", "The crystal lies 14 meV per atom above another structure of this formula, a measured one (COD 2215221) in space group C2/m."]}, "run_times": {"this_property": ["r²SCAN+SOC single point with band energies, 4 runs (11 atoms, 108 k-points): from 7 s (bands at 22 k-points) to 14 s (bands at 60 k-points) on 16 vCPUs (Intel Xeon), summing to 40 s.", "Gaussian-process model of a hybrid's correction to the bands, 3 runs: 1 to 2 s each on 4 vCPUs (AMD EPYC), summing to 4 s.", "HSE06+SOC single point with band energies, 2 runs (11 atoms, 50 k-points, light settings): 81 s (bands at 21 k-points) and 84 s (bands at 17 k-points) on 16 vCPUs (Intel Xeon).", "BoltzTraP2, band interpolation and Boltzmann transport (11 atoms, 11 bands, 98 irreducible k-points): 9 s on 4 vCPUs (AMD EPYC).", "BoltzTraP2, band interpolation and search for valleys (11 atoms, 11 bands, 98 irreducible k-points): 3 s on 4 vCPUs (AMD EPYC).", "Together these used 56 vCPU-minutes."]}}